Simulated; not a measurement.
{"formula": "Sc2TeO6", "space_group": "P4_2/mnm", "property": "point defect", "of": {"defect": "Nd on Sc's site"}, "method": {"name": "HSE06 supercell at one k-point, with the atoms held where r²SCAN left them after a search in PBEsol, and corrected for its size, with the 4f electrons of Nd held in the core, as many as Nd³⁺ has", "program": "VASP 6.6.1, with our DFT code for the band gap and the permittivities, and pydefect 0.10.1 for the correction", "known_error": "This sort of defect wasn't checked systematically, but donors' levels deeper than 0.1 eV were 0.3 eV from measured ones on average, and anion vacancies' 0.5 eV; any level at which the 4f shell of Nd gains or loses an electron is missing, and so is any charge that needs one; it binds localised holes less deeply than our study in r²SCAN, by up to 2 eV in the widest gaps."}, "notes": ["Charges from +2 to −2 were calculated, in a supercell of 72 atoms whose images lie 9.5 Å apart. There, at one mean-value k-point, away from Γ, VASP relaxed 19 defect structures with PBEsol, and then, with r²SCAN, the best at each charge that the defect held. A relaxation stops, often at its first step in the second functional, once it is predicted to gain under 4 meV more in the first or 8 meV in the second, and that gain is counted. One that runs out of steps may have up to 50 meV left. The size correction (after Kumagai and Oba) uses a static permittivity of 14.7 to 15.6 by axis.", "VASP then ran HSE06 on four of the defect's structures and on the perfect cell, with the atoms held. Those are the states that were stable in r²SCAN or might become so, and the hybrid hasn't tested any other charge. The valence-band top is the perfect cell's highest level, moved by r²SCAN's step from its k-point to the true top, and the gap of 4.3 eV is HSE06's by our DFT code. These values leave out spin–orbit coupling, which hardly changes the ground state's gap.", "An electron that might trap itself beside it wasn't sought.", "The remaining notes are on the crystal's structure and ground state.", "The gap in r²SCAN is typically 20 to 30% too narrow, by our tests."], "caution": "Some of these results are doubtful; see the notes after them.", "structure": {"cell": {"a": 4.739, "c": 9.46}, "sites": [["Sc", "4e", 0, 0, 0.3351], ["Te", "2a", 0, 0, 0], ["O", "4f", 0.2889, 0.2889, 0], ["O", "8j", 0.3117, 0.3117, 0.3463]], "relaxed_in": "r²SCAN", "starting_structure": "a calculated one from the Alexandria database"}, "values": {"stable_charges": null, "transition_levels": null}, "ground_state": {"method": "r²SCAN", "program": "our DFT code", "energy_above_hull_meV_per_atom": 11, "magnetic_order": "none"}, "notes_on_the_results": {"notes": ["Its levels in HSE06 aren't settled, since the study in r²SCAN, with self-interaction taken out, traps a hole on it, and the hybrid binds it less than that study does, and by under 0.6 eV if at all, on a structure from that study.", "Counting from the valence-band top, the study from r²SCAN's energies, in the same gap, has (+1/0) at 0.46 eV; (0/−2) at 3.50 eV. That study's energy at a charge of +1 isn't plain r²SCAN's, whose self-interaction tends to spread a carrier. The trapped hole's energy is taken from its orbital, as calculated in the same structure without that carrier.", "These further numbers aren't settled. By HSE06's own states, at +1, 0, −1 and −2, (+1/0) lies 0.09 eV above the valence-band top, and (0/−2) lies 0.87 eV below the conduction-band bottom.", "The remaining notes are on the crystal's structure and ground state.", "The crystal lies 11 meV per atom above another structure of this formula, one from the Materials Project in space group P321."]}, "run_times": {"this_property": ["Our DFT code, r²SCAN single point (18 atoms, 75 k-points): 12 s on 4 vCPUs (Intel Xeon).", "Our DFT code, HSE06 single point with band energies (18 atoms, 32 k-points, bands at 1 k-point): 21 s on 16 vCPUs (AMD EPYC).", "Our DFT code, r²SCAN single point with band energies (18 atoms, 108 k-points, bands at 4 k-points): 21 s on 4 vCPUs (Intel Xeon).", "Our DFT code, r²SCAN DFPT Γ-point phonons, permittivity and Born charges with their ground state (18 atoms, 75 k-points, further k-points of its own for the field's response): 21 s on 16 vCPUs (AMD EPYC).", "pydefect, finite-size charge corrections, 33 runs: 1 to 4 s each on 4 vCPUs (AMD EPYC), summing to 79 s.", "Its runs, timed or not, include those on the perfect crystal, and the semilocal search for the defect's structures."]}}